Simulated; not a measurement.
{"formula": "KV4O10", "space_group": "Cm", "property": "magnetic ground state among collinear orders", "method": {"name": "r²SCAN+U (U = 1 eV on V)", "program": "dft", "known_error": "On oxides and halides with a U in our tests, it told rightly whether a magnet has a net moment or is an antiferromagnet in 158 of 184, missed measured ordered moments by 0.3 μB on average, and gave an order to 10 of 11 that really have none. Its competing phases and elements may have used any of our builds. Put on one zero, their energies agreed within 0.13 meV per atom in nine of ten, but about one magnetic run in fifty ended in another state."}, "notes": ["The moments are spins alone, and a site's is that within a sphere whose radius is about 0.4 of its atom's shortest bond.", "A label such as V1 counts that element's sites, in the structure's order.", "A U can give moments to a compound with one d electron that really has none, as it does the metal SrVO₃, and VO₂, whose ions really pair."], "caution": "Some of these results are doubtful; see the notes after them.", "values": {"magnetic_order": "antiferromagnetic", "kind_of_order_is_decided_in_this_method": false, "net_moment_μB_per_formula_unit": 0.0, "site_moments_μB": {"V1": [0.22, -0.22], "V2": [0.15, -0.15], "V3": [0.16, -0.16], "V4": [0.32, -0.32], "O3": [0.04, -0.04], "O4": [0.06, -0.06], "O7": [0.06, -0.06], "O8": [0.05, -0.05]}, "list_of_orders": [{"order": "the ground state's order (spins opposed in all of the V1–V3 pairs at 2.98 Å, none of the V3–V4 pairs at 3.59 Å and all of the V1–V4 pairs at 6.84 Å)", "energy_meV_per_magnetic_atom": -1.1}, {"order": "spins opposed in all of the V1–V3 pairs at 2.98 Å, none of the V3–V4 pairs at 3.59 Å and none of the V1–V4 pairs at 6.84 Å", "energy_meV_per_magnetic_atom": -1.1}, {"order": "spins opposed in all of the V1–V3 pairs at 2.98 Å, all of the V3–V4 pairs at 3.59 Å and none of the V1–V4 pairs at 6.84 Å", "energy_meV_per_magnetic_atom": -1.1}, {"order": "parallel spins", "energy_meV_per_magnetic_atom": 0}]}, "structure": {"cell": {"a": 11.527, "b": 3.654, "c": 9.676, "beta": 91.74}, "sites": [["K", "2a", 0, 0, 0], ["V", "2a", 0.1723, 0, 0.3634], ["V", "2a", 0.3466, 0, 0.6793], ["V", "2a", 0.4685, 0, 0.3671], ["V", "2a", 0.6419, 0, 0.682], ["O", "2a", 0.0037, 0, 0.397], ["O", "2a", 0.1702, 0, 0.6391], ["O", "2a", 0.1804, 0, 0.2006], ["O", "2a", 0.3236, 0, 0.4255], ["O", "2a", 0.3677, 0, 0.8433], ["O", "2a", 0.4535, 0, 0.2023], ["O", "2a", 0.4891, 0, 0.617], ["O", "2a", 0.6257, 0, 0.8452], ["O", "2a", 0.644, 0, 0.4078], ["O", "2a", 0.81, 0, 0.6511]], "relaxed_in": "r²SCAN+U (U = 1 eV on V)", "starting_structure": "a calculated one from the Alexandria database"}, "ground_state": {"method": "r²SCAN+U", "program": "dft", "energy_above_hull_meV_per_atom": 7}, "notes_on_the_results": {"notes": ["By their coarse meshes of k-points, the list's energies can be several meV off.", "The magnetic order is undecided, since the lowest states are too close to rank with confidence. One of them has a net moment of 1.0 μB per formula unit, and the values are for another. Spins are opposed in all of the V1–V4 pairs at 3.61 Å and in none of the V1–V1 pairs at 3.65 Å. The spins form alternating (102) layers, 2.2 Å apart. The pairs that O bridges at over 140° are V–O–V at 3.41 Å (142°) and 3.65 Å (147 to 150°), all parallel.", "This is the lowest state found from 34 collinear starts. The list's distances and energies, per magnetic atom, are from rougher runs with fewer k-points, on the structure relaxed from parallel spins. With the full k-points, and relaxed only where that promised a gain, this state lies 1.3 meV per magnetic atom below parallel spins. Relaxing this order promised next to no gain, so its structure is the one to which the parallel start relaxed. The list leaves out further states, from −1.1 up. The atoms that count as magnetic here are half of the V.", "The electrons with a U may settle in several states, and this is the lowest that a search found in this cell.", "The ground state's Fermi level lies about 0.4 eV above a gap of about 1.8 eV, with 2 electrons between them for every 30 atoms, and about 0.4 eV below a gap of about 0.4 eV, with 2 holes between them for every 30 atoms.", "The crystal comes out as a metal with its U, which suits insulators: a U favours moments, and an order of charges or orbitals that would open a gap can be missed."]}}